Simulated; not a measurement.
{"conductor": "RhAl (CsCl type)", "boundary": "Σ31 (651)[-111] symmetric tilt boundary", "disorientation_deg": 17.9, "series": ["The resistance of grain boundaries in RhAl (CsCl type): symmetric tilt about [-111]", "The resistance of the Σ31 (651)[-111] symmetric tilt boundary in cubic conductors"], "method": "Landauer transmission at zero bias between two semi-infinite perfect crystals, from plane-wave PAW DFT in our DFT code, in r²SCAN, PBEsol and LAK (the meta-GGA of Lebeda, Aschebrock and Kümmel), all on one structure. The junction's potential comes from a slab of 290 atoms, with about 15 Å or more of each crystal, k-points that span 57 Å or more, Fermi–Dirac occupations at 300 K and no search for lower electronic states. Each crystal's potential comes from a bulk run of its own. The plane waves fade out smoothly around 450 eV in r²SCAN, 360 eV in PBEsol and 570 eV in LAK. The conductance per area, G, is averaged over the electrons' energies at 300 K, with the atoms at rest, and is summed over 758 inequivalent k-points in r²SCAN, which the program refined. With G₁ and G₂ the perfect crystals' ballistic conductances, the specific resistance is 1/G − (1/G₁ + 1/G₂)/2, a formula that takes the arriving electrons' directions to be randomised. 1 fΩ m² is 10⁻¹⁵ Ω m². In r²SCAN, PBEsol and LAK we left out the program's second self-consistent run, at 300 K and on refined k-points.", "structure_found_by": "The clean boundary is flat, ordered and at 0 K. 1,218 trials on interatomic potentials, ranked by the learned potential PET-MAD, proposed its forms, at the crystal's own composition. r²SCAN relaxed the best in a periodic bicrystal, whose boundaries are about 13 Å apart, and this is the lowest that ended soundly, or the simplest that ties with it. It was then set between two perfect crystals at r²SCAN's lattice, which were held at the offset of that bicrystal's grains, and r²SCAN relaxed the 25 Å between them again, in a slab with about 7 Å or more of each.", "tests": "On 15 ordered grain boundaries in 11 conductors, 25 Å of each crystal in the slab changed the resistance by at most 0.5%. Relaxing a region about 10 Å thicker around each of those boundaries changed its resistance by at most 2%. As a second code, SIESTA with TBtrans repeated 200 of our smaller ordered boundaries in PBEsol, on the same structures and by the same formula. Of those, 95 had a guest, and 183 were drawn at random. It gave no result on 2 more. Our DFT code's whole resistance differed from SIESTA's by a median 1.3%, and by at most 20%.", "lab_check": "We found no usable measurement of the resistance of a boundary or fault in such a compound. On elemental metals' clean boundaries this method missed its lab check, as in earlier studies, since real polycrystals resisted up to several times as much.", "results": {"r²SCAN": {"specific_resistance_fOhm_m2": 2.81, "conductance_per_fOhm_m2": 0.1921, "perfect_crystal's_ballistic_conductance_per_fOhm_m2": 0.418, "percent_of_channels_reflected": 54.0, "program's_estimate_of_the_k_sum's_error_in_the_conductance_percent": 0.7}, "PBEsol": {"specific_resistance_fOhm_m2": 2.73, "conductance_per_fOhm_m2": 0.197, "perfect_crystal's_ballistic_conductance_per_fOhm_m2": 0.427, "percent_of_channels_reflected": 53.8, "program's_estimate_of_the_k_sum's_error_in_the_conductance_percent": 0.7}, "LAK": {"specific_resistance_fOhm_m2": 3.0, "conductance_per_fOhm_m2": 0.1826, "perfect_crystal's_ballistic_conductance_per_fOhm_m2": 0.404, "percent_of_channels_reflected": 54.8, "program's_estimate_of_the_k_sum's_error_in_the_conductance_percent": 0.7}}, "range_across_methods_as_percent_of_their_mean": 9.3, "resistivity_that_one_such_boundary_across_a_line_every_10_nm_would_add_uOhm_cm": {"r²SCAN": 28.1, "PBEsol": 27.3, "LAK": 30.0}, "copper_calculated_likewise": {"boundary": "Σ5 (210)[001] symmetric tilt boundary", "specific_resistance_fOhm_m2": {"r²SCAN": 0.142, "PBEsol": 0.14, "LAK": 0.146}, "this_boundary's_over_that": {"r²SCAN": 20, "PBEsol": 19, "LAK": 21}}, "the_boundary": {"about": "In r²SCAN, for the clean boundary in the periodic bicrystal. A bond joins unlike atoms within 3.22 Å. An atom is disturbed if its neighbours lie, as a root mean square, over a tenth of the shortest bond from their places in either grain.", "lattice_constants_A": [2.979, 2.979, 2.979], "energy_J_m2": 1.406, "excess_volume_A3_per_A2": 0.33, "repeat's_area_A2": 69.9, "the_boundary's_plane_is": "no mirror or glide plane", "disturbed_atoms_per_nm2": 34.4, "net_bonds_missing_per_nm2": 14.3, "shortest_distances_A": {"bicrystal": {"Al–Al": 2.71, "Al–Rh": 2.4, "Rh–Rh": 2.78}, "bulk": {"Al–Al": 2.98, "Al–Rh": 2.58, "Rh–Rh": 2.98}}}, "its_electrons": {"method": "r²SCAN", "percent_reflected_at_0.15_eV_below_the_Fermi_level_at_it_and_0.15_eV_above": [52, 54, 57], "least_and_most_Bader_charge_e": {"between_the_crystals": {"Al": [1.79, 2.17], "Rh": [-2.58, -1.89]}, "in_the_lower_crystal": {"Al": 2.15, "Rh": -2.15}}}, "structure": {"repeat_in_the_plane_A": [[5.159, 0.0, 0.0], [1.7197, 13.5406, 0.0]], "lower_crystal": {"fills_the_heights_below_A": 0.232, "vectors_A": [[-5.159, 0.0, 0.0], [-1.7197, -13.5406, 0.0], [1.7197, 2.4024, 0.3783]], "atoms_A": [["Rh", 6.023, 8.564, 6.474], ["Al", 6.883, 9.438, 8.743]]}, "atoms_between_A": [["Al", 1.723, 10.748, 0.418], ["Rh", 4.302, 10.747, 0.432], ["Al", 3.44, 13.146, 0.795], ["Rh", 6.021, 13.146, 0.806], ["Al", 3.439, 2.006, 1.168], ["Rh", 0.862, 2.008, 1.177], ["Al", 5.162, 4.417, 1.546], ["Rh", 2.582, 4.417, 1.549], ["Al", 1.724, 6.826, 1.932], ["Rh", 4.302, 6.826, 1.933], ["Al", 3.442, 9.227, 2.321], ["Rh", 6.02, 9.227, 2.322], ["Al", 5.157, 11.619, 2.704], ["Rh", 2.576, 11.619, 2.703], ["Al", 5.154, 0.471, 3.071], ["Rh", 2.577, 0.471, 3.068], ["Al", 1.72, 2.878, 3.431], ["Rh", 4.302, 2.878, 3.422], ["Al", 3.446, 5.298, 3.809], ["Rh", 0.867, 5.298, 3.803], ["Al", 5.166, 7.713, 4.212], ["Rh", 2.582, 7.712, 4.202], ["Al", 1.718, 10.104, 4.617], ["Rh", 4.291, 10.104, 4.608], ["Al", 3.424, 12.477, 4.99], ["Rh", 6.007, 12.48, 4.982], ["Al", 3.431, 1.334, 5.329], ["Rh", 0.856, 1.336, 5.319], ["Al", 5.162, 3.752, 5.666], ["Rh", 2.595, 3.751, 5.657], ["Al", 1.735, 6.193, 6.068], ["Rh", 4.31, 6.189, 6.052], ["Rh", 6.014, 8.602, 6.495], ["Al", 3.448, 8.61, 6.519], ["Al", 5.135, 10.954, 6.95], ["Rh", 2.554, 10.963, 6.93], ["Rh", 4.278, 13.339, 7.24], ["Al", 1.69, 13.324, 7.265], ["Rh", 4.303, 2.204, 7.548], ["Al", 1.717, 2.212, 7.561], ["Rh", 0.887, 4.632, 7.848], ["Al", 3.455, 4.649, 7.892], ["Rh", 2.592, 7.09, 8.307], ["Al", 5.181, 7.105, 8.345], ["Rh", 4.259, 9.459, 8.869], ["Al", 1.698, 9.45, 8.935], ["Rh", 5.976, 11.818, 9.239], ["Al", 3.392, 11.776, 9.298], ["Rh", 0.847, 0.662, 9.466], ["Al", 3.404, 0.656, 9.471], ["Rh", 2.592, 3.113, 9.738], ["Al", 5.165, 3.135, 9.756], ["Rh", 4.348, 5.533, 10.025], ["Al", 1.775, 5.557, 10.066], ["Rh", 5.986, 7.855, 10.656], ["Al", 3.389, 7.894, 10.814], ["Rh", 2.52, 10.292, 11.329], ["Rh", 4.264, 12.696, 11.518], ["Al", 1.672, 12.699, 11.524], ["Al", 5.098, 10.118, 11.596], ["Rh", 4.262, 1.605, 11.587], ["Al", 1.671, 1.64, 11.604], ["Rh", 0.855, 4.149, 11.848], ["Al", 3.431, 4.262, 11.966], ["Al", 1.683, 6.43, 12.631], ["Rh", 4.275, 6.489, 12.641], ["Al", 5.127, 2.747, 13.587], ["Rh", 2.552, 2.713, 13.607], ["Al", 3.397, 0.359, 13.642], ["Rh", 0.805, 0.324, 13.651], ["Al", 3.381, 11.435, 13.676], ["Rh", 5.965, 11.477, 13.732], ["Al", 1.653, 9.075, 13.968], ["Rh", 4.222, 9.12, 14.205], ["Al", 5.168, 6.788, 14.85], ["Rh", 2.554, 6.854, 14.871], ["Al", 3.464, 4.521, 15.012], ["Rh", 0.868, 4.372, 15.214], ["Al", 1.664, 1.866, 15.662], ["Rh", 4.278, 1.86, 15.667], ["Al", 1.666, 12.994, 15.836], ["Rh", 4.262, 12.997, 15.85], ["Al", 5.11, 10.609, 16.066], ["Rh", 2.517, 10.654, 16.129], ["Al", 3.445, 8.323, 16.599], ["Rh", 5.999, 8.303, 16.658], ["Al", 1.722, 5.878, 17.043], ["Rh", 4.296, 5.868, 17.081], ["Al", 5.167, 3.476, 17.411], ["Rh", 2.594, 3.449, 17.449], ["Al", 3.405, 1.002, 17.819], ["Rh", 0.842, 1.008, 17.835], ["Al", 3.402, 12.149, 18.095], ["Rh", 5.987, 12.156, 18.117], ["Al", 1.708, 9.798, 18.481], ["Rh", 4.273, 9.803, 18.496], ["Al", 5.157, 7.404, 18.896], ["Rh", 2.578, 7.398, 18.921], ["Al", 3.438, 4.983, 19.307], ["Rh", 0.863, 4.985, 19.319], ["Al", 1.719, 2.575, 19.672], ["Rh", 4.302, 2.568, 19.692], ["Al", 5.135, 0.149, 20.05], ["Rh", 2.564, 0.153, 20.056], ["Al", 5.143, 11.306, 20.401], ["Rh", 2.562, 11.306, 20.406], ["Al", 3.432, 8.917, 20.78], ["Rh", 6.007, 8.917, 20.791], ["Al", 1.719, 6.516, 21.177], ["Rh", 4.297, 6.514, 21.187], ["Al", 5.156, 4.103, 21.564], ["Rh", 2.577, 4.104, 21.571], ["Al", 3.432, 1.696, 21.935], ["Rh", 0.854, 1.695, 21.944], ["Al", 3.426, 12.832, 22.313], ["Rh", 6.008, 12.832, 22.314], ["Al", 1.711, 10.436, 22.682], ["Rh", 4.288, 10.436, 22.684], ["Al", 5.154, 8.038, 23.066], ["Rh", 2.575, 8.038, 23.066], ["Al", 3.435, 5.635, 23.45], ["Rh", 0.855, 5.635, 23.449], ["Al", 1.713, 3.228, 23.831], ["Rh", 4.293, 3.229, 23.827], ["Al", 5.152, 0.825, 24.209], ["Rh", 2.573, 0.825, 24.201], ["Al", 5.151, 11.963, 24.587], ["Rh", 2.572, 11.962, 24.576], ["Al", 3.434, 9.563, 24.965], ["Rh", 6.013, 9.562, 24.951]], "upper_crystal": {"fills_the_heights_above_A": 25.149, "vectors_A": [[5.159, 0.0, 0.0], [1.7197, 13.5406, 0.0], [-1.7197, -2.4024, 0.3783]], "atoms_A": [["Rh", 0.855, 4.976, 19.286], ["Al", -0.004, 4.103, 21.555]]}}, "run_times": ["r²SCAN relaxation between two leads, in our DFT code (206 atoms): 328 s on 32 vCPUs (AMD EPYC).", "r²SCAN transmission in our DFT code, in which at least one calculation stopped for want of memory: 2,078 s on 32 vCPUs (Intel Xeon).", "r²SCAN transmission in our DFT code (290 atoms): 8,600 s on 32 vCPUs (Intel Xeon).", "PBEsol transmission in our DFT code, in which at least one calculation stopped for want of memory (290 atoms): 1,041 s on 32 vCPUs (AMD EPYC 9755).", "PBEsol transmission in our DFT code (290 atoms): 492 s on one H100.", "LAK transmission in our DFT code, in which at least one calculation stopped for want of memory: 124 s on 32 vCPUs (AMD EPYC).", "LAK transmission in our DFT code (290 atoms): 673 s on one H100."]}